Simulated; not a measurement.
{"formula": "Ca2RuOsO6", "space_group": "P2_1/m", "property": "Mössbauer parameters", "of": {"nucleus": "99Ru"}, "method": {"name": "r²SCAN", "program": "dft", "known_error": "In our tests its isomer shifts missed 11 measured ones by 0.06 mm/s on average, of a range of 1.9."}, "notes": ["The parameters are for atoms at rest. Velocities are for the γ ray of 89.4 keV. The coupling is eQVzz, for the excited level's tabulated quadrupole moment Q of +231 mb (Stone, IAEA, INDC(NDS)-0833, 2021).", "The hyperfine field rests on the calculated magnetic order, leaves out its orbital and dipolar parts, which can be as large, and isn't given as a value. In our tests on two oxides, with parallel spins, it was 0.9 and 2.9 times the measured one.", "The isomer shift is against Ru metal, from the density at the nucleus by a straight line that is fitted to the measured shifts of 11 sites. Four of those are complex ions, which we calculated in salts of our own choice. We haven't compared this nucleus's calculated couplings with measured ones.", "Spin–orbit coupling is left out, which can move the gradients at and beside Os. In our tests it moved some heavy elements' by next to nothing, and Bi's in Bi₂Se₃ by over half.", "The gradients are those of the magnetic state, whose order, uneven filling of the orbitals or slight distortion can give a site a gradient or an asymmetry that the structure's symmetry forbids.", "The gradient at Ru depends on how its open d shell is filled, which spin–orbit coupling, left out here, can change. In our tests on four salts of Fe with nearly degenerate d orbitals, the splittings were mostly 1.6 to 3 times too large.", "The remaining notes are on the crystal's structure and ground state.", "Without a U, r²SCAN can turn an insulating oxide or halide with moments into a metal.", "The magnetic orders were compared without spin–orbit coupling, which is strong on Ru and Os, and can change which is lowest.", "r²SCAN can give a metal moments that are too large, or that the real one lacks, and can choose the wrong order."], "structure": {"cell": {"a": 5.355, "b": 7.647, "c": 5.6, "beta": 90}, "sites": [["Ca", "2e", 0.0172, 0.25, 0.5653], ["Ca", "2e", 0.4835, 0.25, 0.0585], ["Ru", "2a", 0, 0, 0], ["Os", "2d", 0.5, 0, 0.5], ["O", "2e", 0.5995, 0.25, 0.4703], ["O", "2e", 0.9071, 0.25, 0.9745], ["O", "4f", 0.2, 0.0487, 0.3058], ["O", "4f", 0.3103, 0.0496, 0.794]], "relaxed_in": "r²SCAN", "starting_structure": "a calculated one from the Open Quantum Materials Database"}, "values": {"sites": {"Ru": {"isomer_shift_mm_per_s": -0.51, "quadrupole_coupling_mm_per_s": 0.24, "Vzz_1e21_V_per_m2": 3.04, "asymmetry": 0.33, "Vzz_axis": "towards a neighbouring O", "contact_hyperfine_field_T": null}}}, "ground_state": {"method": "r²SCAN", "program": "dft", "energy_above_hull_meV_per_atom": 23, "magnetic_order": "ferromagnetic"}, "notes_on_the_results": {"notes": ["At Ru the calculation gives a contact hyperfine field of −19.6 T, counted as positive along the crystal's net spin moment.", "By Löwdin's projections, Ru's d orbitals hold 6.40 electrons, and dxy + dx²−y² − (dxz + dyz)/2 − dz² is +0.28, with z along the axis of Vzz. These counts move charge from anions to cations, so they compare only between sites with like neighbours, and to about 0.03 electron. A positive imbalance makes Vzz more positive, but uneven p orbitals, which aren't counted, often outweigh it.", "The remaining notes are on the crystal's structure and ground state.", "Spin–orbit coupling takes the ground state's density of states at the Fermi level from 0.11 to 0.16 per eV per atom."]}, "run_times": {"this_property": ["r²SCAN single point with electric field gradients, 2 runs (20 atoms, spin-polarised): 89 s (392 k-points) and 3.1 min (840 k-points) on 16 vCPUs (Intel Xeon).", "r²SCAN single point (20 atoms, 512 k-points, spin-polarised): 2.9 min on 16 vCPUs (Intel Xeon).", "Together these used 2.0 vCPU-hours."]}}